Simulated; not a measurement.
{"property": "binding of a point defect to a dislocation", "host": "GaP", "host_structure": "zinc-blende", "dislocation": "30° Shockley partial", "burgers_vector": "1/6⟨112⟩, 2.23 Å long", "line": "⟨110⟩", "glide_plane": "{111}", "core": "Ga core", "form": "glide set, with its core atoms paired along the line", "defect": "interstitial Ni", "series": ["Interstitials at the 30° Shockley partial (Ga core) in GaP, by defect", "Interstitial Ni at the dislocations of GaP, by dislocation"], "definition": "The defect's energy in the perfect crystal less that at its best place found at the core, each over the same cell without it, so that a positive value means attraction. The defect is defined by the atoms added and removed, and may take any shape. The main value has the Fermi level at the middle of each method's own gap, and on each side the charge that HSE06 makes stable there, among those found. The cores' own bands keep their filling.", "cell": "A periodic cell of 576 atoms, 15.4 Å long along the line, has two straight dislocations of opposite sign, joined by a ribbon of intrinsic stacking fault. Each lies 19 Å from the nearest other, and the cell was strained to cancel its mean stress, except along the line. The two cores are chemically unlike, and can carry opposite charges, which shifts each one's electrostatic potential. One dislocation takes the defect.", "method": "Plane-wave PAW DFT in our DFT code, at 0 K, with no vibrations or spin–orbit coupling. Every run has a cutoff of 330 eV (the middle of its fade, and below the program's default for many elements) and Gaussian smearing of 0.01 eV. r²SCAN relaxed the structures, at its own lattice. The values in HSE06 and a dielectric-dependent r²SCAN hybrid (10.7% exact exchange, which is 1/ε∞ in r²SCAN) are single points on those. Each supercell's energy follows our DFT code's search for lower electronic states, magnetic ones included. The reference is a perfect supercell of 576 atoms with the same length along the line. Forces are under 0.02 eV/Å, at the k-point (¼, ¼, ¼). Charged cells have Kumagai and Oba's correction, with r²SCAN's static permittivity (a mean of 11.4), and the two cells are aligned by the potential at the atoms farthest from the cores. A charge counts only where our own test finds its carriers bound to the defect, and not spread through the cell or along a core. A carrier that only a hybrid's own relaxation would trap is missed.", "search": "At the core the learned potential PET-OMat made 96 relaxations, from unlike hollows and other places and from random leaps. At each charge of the main search another learned potential relaxed 76 starts. In 112 more in all, the interstitial had changed places with a near atom. DFT relaxed 19 structures: the lowest of those, and at other charges its own lowest and some with a bond opened. The perfect crystal was searched likewise, with 13 in DFT.", "known_errors": "This kind of calculation missed its small check against measurements. In Si, r²SCAN binds neutral O 44% and neutral B 90% more strongly than measured, and neutral Au 53% more weakly, though measurements average over sites. A weaker check of sites, mostly against images of nitride alloys, passed with 9 of 10: in eight cases in GaN, AlN and diamond (four from one experiment) r²SCAN puts the solute on the observed side of the core, as its size alone would, and in GaN it picks the dislocation that gathers more Al, but not the one that gathers more Mg. Binding energies in other hosts, and the charge levels, are unchecked. In 15 repeats, a cell with 1.8 times the atoms changed r²SCAN's binding by 0.025 eV (3%) on average, and by up to 0.08 eV (20%) for a charged dopant in GaAs. In 5, a longer line changed it by 0.016 eV (1%) on average. In 29 random cases, two searches from different seeds, one twice as wide and neither with exchanges of atoms, gave main values within 0.05 eV in 25. For a vacancy and an interstitial in SiC they differed by 0.6 and 0.7 eV (19 and 66%). In 6 cases the energy at some charge differed by over 0.1 eV, so the other charges and the levels are less sure. On 67 bindings in 14 semiconductors, r²SCAN in VASP differed by 0.024 eV (2%) on average, and at most by 0.18 eV (43%), for Cu in InP. That leaves out five in which VASP ended in another spin state, and those in which it gave no value. In 58 tests of r²SCAN, PBEsol and RPBE on small cells, these settings gave forces within 0.5% of those at 600 eV with the default cores.", "charge": {"at_the_core": 0, "in_the_perfect_crystal": 0}, "binding_energy_eV": {"r²SCAN": 0.61, "HSE06": 0.58, "dielectric-dependent r²SCAN hybrid": 0.61}, "by_charge": {"+2": {"r²SCAN at the core": "3 P + 4 Ga at 2.17–2.69 Å, 0.0 μB", "r²SCAN in the perfect crystal": "leaves holes in a band"}, "+1": {"r²SCAN at the core": "3 P + 4 Ga at 2.25–2.52 Å, 1.0 μB", "r²SCAN in the perfect crystal": "3 P + 3 Ga at 2.24–2.48 Å, 1.0 μB", "binding_eV": {"r²SCAN": 0.72}}, "0": {"r²SCAN at the core": "3 P + 3 Ga at 2.23–2.51 Å, 0.0 μB", "r²SCAN in the perfect crystal": "3 P + 3 Ga at 2.26–2.43 Å, 0.0 μB", "binding_eV": {"r²SCAN": 0.61, "HSE06": 0.58}}, "−1": {"r²SCAN at the core": "not calculated", "r²SCAN in the perfect crystal": "3 P + 1 Ga at 2.17–2.28 Å, 1.0 μB, and metastable, as freeing carriers to a band gains 0.97 eV"}, "−2": {"r²SCAN at the core": "changes the other dislocation's bonds, probably by passing carriers to it", "r²SCAN in the perfect crystal": "3 P + 1 Ga at 2.14–2.24 Å, 0.0 μB, and metastable, as freeing carriers to a band gains 0.79 eV"}}, "charge_levels": {"about": "Transitions between the charges that count, in eV above the perfect crystal's valence edge, so with no shallow, hydrogen-like ones. HSE06 has only the charges that r²SCAN makes stable in or near its gap, at the core or in the crystal. The core's are given only within the window in which the clean core stays neutral, as judged by the clean array's bands and by opening a bond to trap two carriers.", "r²SCAN": {"crystal's_gap": 1.85, "in_the_perfect_crystal": {"+1/0": 0.22}, "window": [0.42, 1.47], "at_the_core": {"+2/0": 0.49}, "binding_eV_with_the_Fermi_level_at_the_window's_ends": [0.61]}, "HSE06": {"crystal's_gap": 2.23, "in_the_perfect_crystal": {"+1/0": 0.7}, "window": [0.71, 1.96], "at_the_core": {"+2/0": 0.75}, "binding_eV_with_the_Fermi_level_at_the_window's_ends": [0.58]}}, "by_place": {"about": "r²SCAN's binding at each unlike place that it relaxed, with the charge 0 there and in the perfect crystal.", "columns": ["x from the core's middle (Å)", "y", "the clean site's volume (% over the crystal's)", "nearest atoms", "binding (eV)"], "rows": [[0.0, -1.2, 3.8, "3 P + 3 Ga at 2.23–2.51 Å", 0.61], [0.1, -1.4, 3.6, "3 P + 3 Ga at 2.25–2.45 Å", 0.49], [-1.2, -1.0, 2.1, "3 P + 4 Ga at 2.26–2.56 Å", 0.37], [-1.2, 1.6, 1.0, "3 P + 3 Ga at 2.16–2.53 Å", 0.26], [-2.3, -4.4, 2.9, "3 P + 3 Ga at 2.26–2.49 Å", 0.21], [1.2, 0.1, 4.0, "2 P + 2 Ga at 2.16–2.44 Å", 0.11]]}, "structures_in_r²SCAN": {"about": "Of the main states. Atoms are given in Å from the guest, with z along the line, and at the core y normal to {111}. The crystal's nearest neighbours are 2.36 Å apart. An interstitial's clean site is the six nearest atoms of the clean cell. A Löwdin charge depends on its basis, and suits only a comparison of the two places.", "clean_core": {"period_ang": 7.71, "in_7.71_ang_of_line": {"rings_of_3_4_5_or_7_atoms": {"5": 3}, "atoms_without_their_four_usual_neighbours": {"Ga bonded to 1 Ga and 3 P": 2}}, "shortest_and_longest_bonds_ang": {"Ga–P": [2.32, 2.46], "Ga–Ga": [2.48, 2.48]}, "least_and_greatest_bond_angle_deg": [88, 128]}, "at_the_core": {"ang_from_the_core's_middle": 1.3, "side": "away from the extra half-plane (stretched)", "clean_site's_Voronoi_volume_percent_over_the_crystal's": 3.8, "nearest_atoms": "3 P + 3 Ga at 2.23–2.51 Å", "host_atoms_that_moved_over_0.3_bonds": 0, "Lowdin_charge_e": 0.53, "moment_added_to_the_cell_muB": 0.0, "atoms": ["Ni 0.00 0.00 0.00", "P 1.98 1.01 0.09", "P -0.58 -2.05 -0.82", "Ga 1.88 -1.37 -0.31", "P -2.05 0.95 0.69", "Ga -0.01 2.08 1.19", "Ga -1.74 -1.41 1.13", "Ga -1.77 -1.31 -2.80", "Ga -3.07 1.80 -1.26", "P -0.50 -2.11 3.11", "P -1.90 1.03 -3.15", "P 2.93 -2.20 1.62", "Ga 3.12 1.78 -1.82", "Ga 3.18 1.76 2.00", "Ga 0.05 2.02 3.64", "Ga 1.78 -1.37 3.52"]}, "in_the_perfect_crystal": {"nearest_atoms": "3 P + 3 Ga at 2.26–2.43 Å", "host_atoms_that_moved_over_0.3_bonds": 0, "Lowdin_charge_e": 0.52, "moment_added_to_the_cell_muB": 0.0, "relaxation_volume_from_the_cell's_pressure_ang3": 6.0, "atoms": ["Ni 0.00 0.00 0.00", "P -0.36 1.07 1.96", "P -0.36 1.07 -1.96", "P 0.77 -2.12 0.00", "Ga -0.40 -1.35 1.98", "Ga -1.55 1.87 0.00", "Ga -0.40 -1.35 -1.98", "P 2.96 1.05 0.00", "Ga 1.87 1.85 1.94", "Ga 1.87 1.85 -1.94", "Ga 2.99 -1.32 0.00", "P -2.62 -2.12 1.94", "P -2.62 -2.12 -1.94", "P -3.74 1.05 0.00", "Ga -3.71 -1.31 0.00"]}}, "run_times": ["r²SCAN relaxation of the host alone in the dipole's cell, with a search for lower electronic states, in our DFT code (576 atoms): 46 s on one H200.", "a search of a defect's sites and shapes, with the learned potential PET-OMat, 2 runs (576 atoms): 198 to 262 s each on 16 vCPUs (AMD EPYC).", "r²SCAN relaxation of the defect in the dipole's cell, with a search for lower electronic states, in our DFT code, 19 runs (577 atoms): 63 to 136 s each on one H100.", "relaxations with a learned potential, and not DFT, 13 runs (577 atoms): 7 to 18 s each on one shared H100.", "r²SCAN relaxation of the host after the guest has left, in the dipole's cell, with a search for lower electronic states, in our DFT code (576 atoms): 58 s on one H100.", "HSE06 single point of the defect in the dipole's cell, with a search for lower electronic states, in our DFT code, 2 runs (577 atoms): 127 to 248 s each on one H100.", "HSE06 single point of the host alone in the dipole's cell, with a search for lower electronic states, in our DFT code (576 atoms): 86 s on one H100.", "r²SCAN relaxation of carriers that the clean core traps, in the dipole's cell, with a search for lower electronic states, in our DFT code, 2 runs (576 atoms): 43 to 76 s each on one H100.", "HSE06 single point of carriers that the clean core traps, in the dipole's cell, with a search for lower electronic states, in our DFT code (576 atoms): 87 s on one H100.", "dielectric-dependent r²SCAN hybrid single point of the defect in the dipole's cell, with a search for lower electronic states, in our DFT code (577 atoms): 153 s on one H100.", "dielectric-dependent r²SCAN hybrid single point of the host alone in the dipole's cell, with a search for lower electronic states, in our DFT code (576 atoms): 116 s on one H200.", "r²SCAN relaxation of the host alone in the perfect supercell, with a search for lower electronic states, in our DFT code (576 atoms): 35 s on one H200.", "r²SCAN relaxation of the defect in the perfect supercell, with a search for lower electronic states, in our DFT code, 9 runs (577 atoms): 55 to 175 s each on one H200.", "r²SCAN relaxation of the defect in the perfect supercell, with a search for lower electronic states, in our DFT code, 4 runs (577 atoms): 59 to 118 s each on one H100.", "HSE06 single point of the defect in the perfect supercell, with a search for lower electronic states, in our DFT code, 2 runs (577 atoms): 114 to 336 s each on one H200.", "HSE06 single point of the host alone in the perfect supercell, with a search for lower electronic states, in our DFT code (576 atoms): 79 s on one H200.", "dielectric-dependent r²SCAN hybrid single point of the defect in the perfect supercell, with a search for lower electronic states, in our DFT code (577 atoms): 140 s on one H200.", "dielectric-dependent r²SCAN hybrid single point of the host alone in the perfect supercell, with a search for lower electronic states, in our DFT code (576 atoms): 112 s on one H200."]}